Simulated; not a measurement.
{"formula": "La2Cu7Ga3", "space_group": "P2/m", "property": "orbital make-up of the electronic states", "method": {"name": "r²SCAN, with Löwdin's projections of the states", "program": "our DFT code", "known_error": "In our tests on 61 crystals, our DFT code and VASP agreed within 0.05 eV on a centre and 1 point on a share nine times in ten, but another choice of orbitals often changes a share by 10 to 60% of itself, and typically moves a centre by 0.1 eV, or by 0.3 for an early metal's d and 0.7 for a metal's p."}, "notes": ["Our DFT code projects the states on free atoms' orbitals, made orthogonal by Löwdin's method, and our own script averages over energy, so counts and shares are approximate.", "A shell's centre is the mean energy of the middle 80% of its filled states, over all its element's atoms, and its marks are the means around their 10% and 90% points. Its count includes its share of the bonds, so a formally empty shell has one too.", "Energies are from the Fermi level, and states are counted down to −12 eV, or −17 for La 5d, Ga 4s and Ga 4p. A shell may have gaps between its marks, so its centre is a mean and needn't be a level. Weight in a distant band can pull a mark far out, and the centre too.", "Densities of states are of both spins, and are converged to about 5%, except beside narrow peaks and in dips. Those at the Fermi level are averaged over about 0.1 eV, so beside a steep edge they take in its tail.", "The rest of the states lies in shells that aren't named, such as most elements' outer s, or in no orbital, as between the atoms. Most metals' empty p shells aren't projected on, so their neighbours' counts and shares take in part of that weight.", "The d shell of La is wide enough to take in part of the neighbours' states, so its weight in the filled states and at the Fermi level can be too high.", "The f shell of La is empty in the free atom, so its count is mixed in from other states, and its weight in the filled states and at the Fermi level depends much on the projection."], "values": {"filled_shells": {"La 5d": {"electrons_per_atom": 2.5, "centre_eV": -2.42, "lower_mark_eV": -6.3, "upper_mark_eV": -0.3}, "La 4f": {"electrons_per_atom": 0.2, "centre_eV": -2.12, "lower_mark_eV": -4.5, "upper_mark_eV": -0.2}, "Cu 3d": {"electrons_per_atom": 9.7, "centre_eV": -3.16, "lower_mark_eV": -4.1, "upper_mark_eV": -2.2}, "Ga 4s": {"electrons_per_atom": 1.2, "centre_eV": -6.69, "lower_mark_eV": -9.0, "upper_mark_eV": -1.7}, "Ga 4p": {"electrons_per_atom": 2.6, "centre_eV": -3.12, "lower_mark_eV": -7.3, "upper_mark_eV": -0.5}}, "states_at_the_fermi_level_per_eV_per_atom": 0.43, "mean_states_per_eV_per_atom_in_ranges_from_the_fermi_level": {"−1.5 to 0 eV": 0.51, "−0.3 to 0 eV": 0.46, "0 to 0.3 eV": 0.4, "0 to 1.5 eV": 0.35}, "shares_at_the_fermi_level_percent": {"La 5d": 31, "Ga 4p": 29, "Cu 3d": 16, "La 4f": 4, "Ga 4s": 2, "the rest": 19}, "states_at_the_fermi_level_per_eV_per_atom_of_its_element": {"La 5d": 0.79, "La 4f": 0.092, "Cu 3d": 0.11, "Ga 4s": 0.041, "Ga 4p": 0.49}}, "structure": {"cell": {"a": 5.215, "b": 4.17, "c": 9.029, "beta": 90.72}, "sites": [["La", "2m", 0.2532, 0, 0.2495], ["Cu", "1b", 0, 0.5, 0], ["Cu", "1e", 0.5, 0.5, 0], ["Cu", "1f", 0, 0.5, 0.5], ["Cu", "2m", 0.2404, 0, 0.5825], ["Cu", "2m", 0.2507, 0, 0.9199], ["Ga", "1h", 0.5, 0.5, 0.5], ["Ga", "2n", 0.2371, 0.5, 0.7568]], "relaxed_in": "r²SCAN", "starting_structure": "a calculated one, made by putting other elements into a structure from the Materials Project or the Crystallography Open Database and relaxing it with the learned potential PET-OMat"}, "ground_state": {"method": "r²SCAN", "program": "our DFT code", "energy_above_hull_meV_per_atom": 15, "magnetic_order": "none"}, "notes_on_the_results": {"notes": ["Within 1.5 eV of the Fermi level the density of states, per eV and atom and averaged over about 0.1 eV, is highest (0.57) at −0.75 eV. Within 1.5 eV of the Fermi level it is lowest (0.27) at +1.40 eV."]}, "run_times": {"this_property": ["Our DFT code, r²SCAN single point with density of states (12 atoms, 252 k-points, 1,664-point k-mesh for the density of states): 71 s on 16 vCPUs (AMD EPYC)."]}}